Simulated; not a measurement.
{"formula": "SrMg3Si3", "space_group": "Cmcm", "property": "plasma frequency and Fermi velocity", "method": {"name": "r²SCAN", "program": "The DFT code and BoltzTraP2 26.3.1", "known_error": "In our tests on 28 metals, its plasma frequencies missed the measured ones by 13% in the median and were mostly too high, most of all in the magnets Fe and FeSn, at 1.7 and 2.6 times the measured."}, "notes": ["BoltzTraP2 interpolated the bands from 318 irreducible k-points. The sums over the Fermi surface are at 300 K, without spin–orbit coupling. The plasma frequency is Drude's, unscreened. All electrons are taken to have one mean free path λ, which isn't calculated. Correlations that make electrons heavier are left out."], "structure": {"cell": {"a": 4.543, "b": 30.3, "c": 4.476}, "sites": [["Sr", "4c", 0, 0.0561, 0.25], ["Mg", "4c", 0, 0.6458, 0.25], ["Mg", "4c", 0, 0.7496, 0.25], ["Mg", "4c", 0, 0.8538, 0.25], ["Si", "4c", 0, 0.1979, 0.25], ["Si", "4c", 0, 0.4048, 0.25], ["Si", "4c", 0, 0.483, 0.25]], "relaxed_in": "r²SCAN", "starting_structure": "a calculated one, made by putting other elements into a structure from the Materials Project or the Crystallography Open Database and relaxing it with the learned potential PET-OMat"}, "values": {"plasma_frequency_eV": 2.45, "rms_fermi_velocity_1e5_m_per_s": 5.85, "resistivity_times_mean_free_path_1e-16_ohm_m2": 56.0, "lowest_plasma_frequency_eV": 0.78, "highest_plasma_frequency_eV": 3.18, "resistivity_times_mean_free_path_along_best_axis_1e-16_ohm_m2": 38.8, "resistivity_times_mean_free_path_along_worst_axis_1e-16_ohm_m2": 350}, "ground_state": {"method": "r²SCAN", "program": "dft", "energy_above_hull_meV_per_atom": 4, "magnetic_order": "none"}, "notes_on_the_results": {"notes": ["The plasma frequency is 3.18 eV along c, 2.70 along a and 0.78 along b, with a root mean square of 2.45. On their own k-mesh, these sums have 0.15 states per eV and atom at the Fermi level.", "The resistivity times λ is 38.8 × 10⁻¹⁶ Ω m² along c, 40.0 along a and 350 along b, with a harmonic mean of 56.0."]}, "run_times": {"this_property": ["r²SCAN single point with band energies, 5 runs (14 atoms, 144 k-points): from 9 s (bands at 60 k-points) to 29 s (bands at 320 k-points) on 16 vCPUs (AMD EPYC), summing to 92 s.", "BoltzTraP2, band interpolation and Boltzmann transport, 3 runs (14 atoms): from 3 s (6 bands, 60 irreducible k-points) to 4 s (6 bands, 318 irreducible k-points) on 4 vCPUs (AMD EPYC), summing to 11 s.", "Together these used 25 vCPU-minutes."]}}